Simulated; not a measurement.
{"formula": "Hf2InC", "space_group": "P6_3/mmc", "property": "relaxed structure and ground state", "method": {"name": "revPBE", "program": "dft", "in_general": "The crystal is relaxed with density functional theory in a plane-wave PAW code, using revPBE, a GGA functional, with spin. DFT starts from a learned potential's guess (PET-MAD or PET-OMat) where that lies near the starting structure, and from the starting structure too where the guess goes far. A few collinear magnetic orders are tried wherever a moment survives, and the relaxation keeps the starting symmetry unless such an order lowers it. All this is at 0 K, for perfectly ordered crystals, without zero-point energy, spin–orbit coupling, a Hubbard U or long-range dispersion forces."}, "structure": {"cell": {"a": 3.343, "c": 14.97}, "sites": [["Hf", "4f", "1/3", "2/3", 0.5818], ["In", "2c", "1/3", "2/3", 0.25], ["C", "2a", 0, 0, 0]], "relaxed_in": "revPBE", "starting_structure": "a calculated one from the Materials Project", "before_relaxation": {"space_group": "P6_3/mmc", "cell": {"a": 3.31, "c": 14.773}, "sites": [["Hf", "4f", "1/3", "2/3", 0.5823], ["In", "2c", "1/3", "2/3", 0.25], ["C", "2a", 0, 0, 0]]}}, "values": {"volume_Å3_per_atom": 18.11, "density_g_per_cm3": 11.09, "formation_energy_eV_per_atom": -0.674, "band_gap_eV": 0.0, "magnetic_order": "none"}, "notes_on_the_results": {"notes": ["Relaxed Hf₂InC: space group P6_3/mmc, 8 atoms in the primitive cell, 18.11 Å³ per atom, 11.09 g/cm³", "Neighbours: Hf has 3 C at 2.29 Å, 9 Hf (3 at 3.12 and 6 at 3.34 Å) and 3 In at 3.17 Å. In has 6 Hf at 3.17 Å and 6 In at 3.34 Å [anticuboctahedron]. C has 6 Hf at 2.29 Å [CHf₆ octahedron, angles 86 to 94°].", "Formation energy: −0.674 eV per atom, from hcp Hf (space group P6_3/mmc), tetragonal In (space group I4/mmm) and graphite (space group P6_3/mmc).", "Magnetism: no moments. No lower state came from starting with parallel spins.", "Band gap (revPBE): none, so it is a metal. The density of states at the Fermi level, averaged over about 0.1 eV, is 0.25 per eV per atom."]}, "run_times": {"this_calculation": ["revPBE single point, 5 runs (8 atoms): from 4 s (363 k-points, light settings) to 18 s (900 k-points) on 4 vCPUs, summing to 48 s.", "revPBE relaxation (8 atoms, 363 k-points, 6 steps): 10 s on 4 vCPUs (AMD EPYC).", "revPBE single point with band energies (8 atoms, 432 k-points, bands at 150 k-points): 11 s on 4 vCPUs (AMD EPYC).", "Together these used 4.6 vCPU-minutes."]}}